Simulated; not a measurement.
{"formula": "Lu3Y13O24", "space_group": "P1", "property": "electronic permittivity and Born charges", "method": {"name": "HSE06 perturbation theory, with the ions held, on the structure from r²SCAN", "program": "dft", "known_error": "In our tests of HSE06 on 19 crystals without moments, the electronic permittivity was typically 2% from the measured one, and at worst 35% too low."}, "notes": ["The indices and the reflectance, at normal incidence, hold well below the gap and above the vibrations, and the polarisability is by Clausius and Mossotti's relation. A single permittivity is a mean over directions, and the single index and the reflectance follow from the mean electronic permittivity. The principal indices are listed lowest first, and the birefringence is their spread.", "Tensors have x along a and y in the plane of a and b, and a Born tensor is that of the atom at its site's listed position, with a row for each direction of the field. An element's sites are numbered in the structure's order.", "The structure's stability wasn't tested in HSE06.", "The remaining notes are on the crystal's structure and ground state.", "The gap in r²SCAN is typically 20 to 30% too narrow, by our tests."], "structure": {"cell": {"a": 9.138, "b": 9.146, "c": 9.151, "alpha": 109.48, "beta": 109.45, "gamma": 109.39}, "sites": [["Lu", "1a", 0, 0, 0], ["Lu", "1a", 0.2162, 0.7524, 0.9674], ["Lu", "1a", 0.4993, 0.0006, 0.4986], ["Y", "1a", 0.034, 0.7849, 0.2489], ["Y", "1a", 0.2487, 0.0323, 0.7827], ["Y", "1a", 0.2493, 0.5347, 0.2819], ["Y", "1a", 0.2829, 0.25, 0.5318], ["Y", "1a", 0.4667, 0.7191, 0.7503], ["Y", "1a", 0.4977, 0.5006, 1], ["Y", "1a", 0.5308, 0.2813, 0.2499], ["Y", "1a", 0.7158, 0.7511, 0.4684], ["Y", "1a", 0.7488, 0.9673, 0.2167], ["Y", "1a", 0.7504, 0.4681, 0.7186], ["Y", "1a", 0.782, 0.2488, 0.0321], ["Y", "1a", 0.9657, 0.217, 0.7507], ["Y", "1a", 0.9999, 0.5011, 0.5013], ["O", "1a", 0.0143, 0.4729, 0.7453], ["O", "1a", 0.0328, 0.0441, 0.2682], ["O", "1a", 0.043, 0.2684, 0.0329], ["O", "1a", 0.2273, 0.2705, 0.759], ["O", "1a", 0.2287, 0.4592, 0.4893], ["O", "1a", 0.2372, 0.7711, 0.7308], ["O", "1a", 0.2637, 0.9887, 0.5319], ["O", "1a", 0.2674, 0.0299, 0.0428], ["O", "1a", 0.2748, 0.7661, 0.2277], ["O", "1a", 0.457, 0.49, 0.2292], ["O", "1a", 0.4644, 0.7407, 0.0108], ["O", "1a", 0.4899, 0.2258, 0.4579], ["O", "1a", 0.5082, 0.7764, 0.5423], ["O", "1a", 0.5301, 0.2606, 0.9893], ["O", "1a", 0.5421, 0.5119, 0.7725], ["O", "1a", 0.724, 0.2352, 0.7681], ["O", "1a", 0.7319, 0.9669, 0.957], ["O", "1a", 0.7358, 0.0117, 0.4679], ["O", "1a", 0.7612, 0.23, 0.272], ["O", "1a", 0.7702, 0.5421, 0.5111], ["O", "1a", 0.7705, 0.7296, 0.2394], ["O", "1a", 0.9587, 0.733, 0.967], ["O", "1a", 0.966, 0.957, 0.732], ["O", "1a", 0.9886, 0.5326, 0.2598]], "relaxed_in": "r²SCAN", "starting_structure": "a guess, made by putting other elements into another crystal's structure, and relaxing or resizing it with learned potentials"}, "values": {"electronic_permittivity": 3.56, "refractive_index": 1.89, "principal_refractive_indices": [1.887, 1.888, 1.889], "birefringence": 0.001, "reflectance_below_the_gap": 0.095, "electronic_polarisability_Å3_per_formula_unit": 64.9, "electronic_permittivity_tensor": [[3.57, 0, 0], [0, 3.56, 0], [0, 0, 3.57]], "born_charges_e": [{"site": "Lu1", "mean": 3.65, "tensor": [[3.94, -0.28, -0.32], [-0.19, 3.8, -0.52], [-0.38, -0.49, 3.22]]}, {"site": "Lu2", "mean": 3.5, "tensor": [[3.74, 0.01, -0.3], [-0.03, 3.2, -0.07], [-0.32, -0.1, 3.56]]}, {"site": "Lu3", "mean": 3.65, "tensor": [[3.93, -0.17, 0.38], [-0.25, 3.79, 0.47], [0.33, 0.5, 3.22]]}, {"site": "Y1", "mean": 3.6, "tensor": [[3.83, -0.24, 0.12], [-0.25, 3.65, -0.1], [0.15, -0.13, 3.31]]}, {"site": "Y2", "mean": 3.6, "tensor": [[3.37, 0.11, -0.16], [0.08, 3.97, -0.23], [-0.14, -0.21, 3.46]]}, {"site": "Y3", "mean": 3.6, "tensor": [[3.83, 0.23, 0.16], [0.27, 3.5, 0.22], [0.14, 0.2, 3.47]]}, {"site": "Y4", "mean": 3.6, "tensor": [[3.37, -0.19, -0.03], [-0.15, 3.76, 0.29], [-0.01, 0.32, 3.66]]}, {"site": "Y5", "mean": 3.6, "tensor": [[3.38, 0.08, 0.16], [0.08, 3.41, -0.12], [0.13, -0.09, 4.01]]}, {"site": "Y6", "mean": 3.73, "tensor": [[2.88, 0, -0.02], [0, 4.16, 0.05], [-0.01, -0.05, 4.15]]}, {"site": "Y7", "mean": 3.6, "tensor": [[3.36, 0.08, 0.16], [0.08, 3.43, -0.12], [0.12, -0.09, 4.01]]}, {"site": "Y8", "mean": 3.6, "tensor": [[3.37, -0.19, 0], [-0.16, 3.77, 0.29], [0.01, 0.32, 3.66]]}, {"site": "Y9", "mean": 3.6, "tensor": [[3.39, 0.11, -0.16], [0.07, 3.94, -0.23], [-0.14, -0.2, 3.47]]}, {"site": "Y10", "mean": 3.6, "tensor": [[3.83, 0.24, 0.18], [0.27, 3.51, 0.23], [0.15, 0.21, 3.47]]}, {"site": "Y11", "mean": 3.6, "tensor": [[3.84, 0.02, -0.28], [-0.02, 3.31, -0.09], [-0.3, -0.11, 3.65]]}, {"site": "Y12", "mean": 3.6, "tensor": [[3.83, -0.25, 0.12], [-0.24, 3.65, -0.07], [0.16, -0.11, 3.31]]}, {"site": "Y13", "mean": 3.74, "tensor": [[4.03, 0.4, -0.05], [0.4, 3.0, 0.01], [0.04, 0.05, 4.18]]}, {"site": "O1", "mean": -2.4, "tensor": [[-2.16, -0.01, 0.03], [-0.11, -2.8, -0.07], [0.01, -0.02, -2.24]]}, {"site": "O2", "mean": -2.41, "tensor": [[-2.35, -0.03, -0.21], [-0.09, -2.19, -0.04], [-0.27, 0.01, -2.69]]}, {"site": "O3", "mean": -2.41, "tensor": [[-2.16, 0.05, -0.01], [0.08, -2.42, -0.27], [0.08, -0.22, -2.65]]}, {"site": "O4", "mean": -2.42, "tensor": [[-2.72, -0.29, 0.05], [-0.2, -2.29, -0.01], [0.01, -0.02, -2.26]]}, {"site": "O5", "mean": -2.42, "tensor": [[-2.4, 0.22, -0.11], [0.23, -2.59, 0.24], [-0.07, 0.15, -2.26]]}, {"site": "O6", "mean": -2.42, "tensor": [[-2.37, 0.2, 0.08], [0.28, -2.58, -0.22], [0.08, -0.16, -2.31]]}, {"site": "O7", "mean": -2.41, "tensor": [[-2.42, -0.02, 0.25], [-0.05, -2.14, 0.1], [0.23, 0, -2.66]]}, {"site": "O8", "mean": -2.39, "tensor": [[-2.4, -0.2, -0.13], [-0.17, -2.49, -0.2], [-0.15, -0.3, -2.29]]}, {"site": "O9", "mean": -2.39, "tensor": [[-2.15, -0.03, -0.02], [0.03, -2.33, 0.23], [-0.1, 0.27, -2.68]]}, {"site": "O10", "mean": -2.42, "tensor": [[-2.71, 0.18, 0.24], [0.1, -2.25, 0], [0.18, -0.01, -2.3]]}, {"site": "O11", "mean": -2.4, "tensor": [[-2.71, 0.12, -0.27], [0.1, -2.25, 0.03], [-0.15, 0.03, -2.23]]}, {"site": "O12", "mean": -2.41, "tensor": [[-2.37, -0.15, 0.14], [-0.18, -2.56, 0.19], [0.22, 0.25, -2.31]]}, {"site": "O13", "mean": -2.41, "tensor": [[-2.35, -0.15, 0.13], [-0.18, -2.56, 0.19], [0.21, 0.24, -2.31]]}, {"site": "O14", "mean": -2.42, "tensor": [[-2.71, 0.11, -0.27], [0.11, -2.29, 0.02], [-0.17, 0.02, -2.26]]}, {"site": "O15", "mean": -2.42, "tensor": [[-2.72, 0.18, 0.24], [0.09, -2.25, 0], [0.19, 0, -2.3]]}, {"site": "O16", "mean": -2.41, "tensor": [[-2.17, -0.02, -0.04], [0.03, -2.37, 0.21], [-0.1, 0.25, -2.68]]}, {"site": "O17", "mean": -2.41, "tensor": [[-2.44, -0.22, -0.14], [-0.18, -2.48, -0.19], [-0.16, -0.28, -2.31]]}, {"site": "O18", "mean": -2.41, "tensor": [[-2.42, -0.01, 0.24], [-0.05, -2.14, 0.09], [0.23, 0, -2.66]]}, {"site": "O19", "mean": -2.42, "tensor": [[-2.38, 0.2, 0.08], [0.28, -2.58, -0.23], [0.07, -0.17, -2.31]]}, {"site": "O20", "mean": -2.42, "tensor": [[-2.41, 0.22, -0.11], [0.22, -2.59, 0.25], [-0.07, 0.16, -2.26]]}, {"site": "O21", "mean": -2.42, "tensor": [[-2.71, -0.29, 0.04], [-0.2, -2.29, -0.01], [-0.01, -0.02, -2.25]]}, {"site": "O22", "mean": -2.41, "tensor": [[-2.17, 0.04, -0.01], [0.09, -2.41, -0.27], [0.07, -0.23, -2.64]]}, {"site": "O23", "mean": -2.41, "tensor": [[-2.35, -0.04, -0.21], [-0.09, -2.18, -0.03], [-0.27, 0.02, -2.69]]}, {"site": "O24", "mean": -2.42, "tensor": [[-2.19, -0.02, 0.03], [-0.1, -2.82, -0.04], [0.02, 0.01, -2.25]]}]}, "ground_state": {"method": "r²SCAN", "program": "dft", "energy_above_hull_meV_per_atom": 2, "magnetic_order": "none"}, "run_times": {"this_property": ["HSE06 single point (40 atoms, 8 k-points): 98 s on 16 vCPUs (Intel Xeon).", "HSE06 DFPT permittivity and Born charges with their ground state (40 atoms, 8 k-points, further k-points of its own for the field's response): 4.6 min on 32 vCPUs (Intel Xeon).", "Together these used 2.9 vCPU-hours."]}}